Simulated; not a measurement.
{"formula": "KAgCl2", "space_group": "Cmcm", "property": "band gap", "method": {"name": "HSE06, without phonons or spin–orbit coupling, but for the values that name the coupling", "program": "dft", "known_error": "In our tests on 80 compounds of Cu or Ag, HSE06 missed the measured gap by 0.35 eV on average, and was usually too narrow."}, "notes": ["Coordinates of k are in the reciprocal axes of the conventional cell."], "structure": {"cell": {"a": 4.237, "b": 14.187, "c": 7.11}, "sites": [["K", "4c", 0, 0.393, 0.25], ["Ag", "4c", 0, 0.1349, 0.25], ["Cl", "4a", 0, 0, 0], ["Cl", "4c", 0, 0.7323, 0.25]], "relaxed_in": "r²SCAN+rVV10", "starting_structure": "a calculated one, made by putting other elements into a structure from the Materials Project or the Crystallography Open Database and relaxing it with the learned potential PET-OMat"}, "values": {"band_gap_eV": 3.61, "gap_type": "indirect", "valence_top_at": "zone-boundary point k = (0, 1, 0)", "conduction_bottom_at": "Γ", "least_direct_gap_eV": 3.79, "least_direct_gap_at": "Γ", "band_gap_with_spin_orbit_eV": 3.59}, "ground_state": {"method": "r²SCAN+rVV10", "program": "dft", "energy_above_hull_meV_per_atom": 34, "band_gap_eV": 2.61, "magnetic_order": "none"}, "notes_on_the_results": {"notes": ["The gap with spin–orbit coupling is HSE06's, less the 0.02 eV that the coupling takes from the gap in r²SCAN on this structure.", "The remaining notes are on the crystal's structure and ground state.", "Another structure of this formula, one from Alexandria in space group P2_1/c, lies 18 meV per atom below the crystal."]}, "run_times": {"this_property": ["HSE06 single point (8 atoms, 48 k-points): 19 s on 16 vCPUs (Intel Xeon).", "r²SCAN single point, 2 runs (8 atoms): 10 s (48 k-points) and 23 s (192 k-points) on 4 vCPUs (Intel Xeon).", "r²SCAN single point with band energies, 2 runs (8 atoms, 48 k-points): 10 s (bands at 8 k-points) and 22 s (bands at 71 k-points) on 4 vCPUs (Intel Xeon).", "r²SCAN+SOC single point with band energies (8 atoms, 48 k-points, with a search for the band edges over many further k-points): 13 s on 16 vCPUs (Intel Xeon).", "Together these used 13 vCPU-minutes.", "Of these, the runs added for a study of the band edges with spin–orbit coupling (methods run: r²SCAN, r²SCAN+SOC) used 7.8 vCPU-minutes.", "A calculation may also rest on runs that weren't added for it."]}}